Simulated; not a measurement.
{"formula": "BaWN3", "space_group": "P2_1/c", "property": "Bader charges", "method": {"name": "r²SCAN, with Bader's analysis of the density", "program": "our DFT code", "known_error": "In our tests on over 100 crystals, our DFT code's and VASP's mean charges of an element differed by 0.01 e in the median, and by about 0.3 e at most, in perchlorates, where our DFT code's match a calculation with all the electrons."}, "notes": ["Sites are numbered by element in the order of the structure's list, and are given only where an element's atoms differ by 0.05 e or more.", "A Bader charge is not an oxidation state: in a salt it's usually smaller, and in an alloy it also counts how the atoms share the space.", "Our own script averages the atoms' charges, and gives any maximum of the density on a bond between two like atoms of a non-metal or metalloid to those atoms.", "The values leave out spin–orbit coupling.", "The remaining notes are on the crystal's structure and ground state.", "The gap in r²SCAN is typically 20 to 30% too narrow, by our tests."], "caution": "The crystal's structure or ground state is in some doubt; see the notes after the results.", "values": {"mean_charges_e": {"Ba": 1.52, "W": 2.33, "N": -1.28}, "charges_of_unlike_sites_e": {"N1": -0.91, "N2": -1.4, "N3": -1.54}, "mean_basin_volumes_Å3": {"Ba": 24.3, "W": 12.8, "N": 15.6}}, "structure": {"cell": {"a": 7.603, "b": 5.733, "c": 10.22, "beta": 131.14}, "sites": [["Ba", "4e", 0.21, 0.2392, 0.3698], ["W", "4e", 0.3417, 0.7374, 0.638], ["N", "4e", 0.0825, 0.565, 0.5706], ["N", "4e", 0.2949, 0.7434, 0.9441], ["N", "4e", 0.375, 0.0596, 0.7081]], "relaxed_in": "r²SCAN", "starting_structure": "a calculated one from the Materials Project"}, "ground_state": {"method": "r²SCAN", "program": "our DFT code", "energy_above_hull_meV_per_atom": 37, "magnetic_order": "none"}, "notes_on_the_results": {"notes": ["The remaining notes are on the crystal's structure and ground state.", "Only estimates put some other structures of this formula higher, so one may still be lower. They rest on stored DFT results in VASP's r²SCAN, shifted by a fit to the scale of our DFT code's r²SCAN. Only the shift depends on structures that a learned potential relaxed."]}, "run_times": {"this_property": ["Our DFT code, r²SCAN single point with Bader charges (20 atoms, 120 k-points): 14 s on 16 vCPUs (AMD EPYC)."]}}